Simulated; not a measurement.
{"formula": "KAmSiSe4", "space_group": "P2_1", "property": "band gap", "method": {"name": "HSE06, without phonons or spin–orbit coupling", "program": "our DFT code", "known_error": "We have no test on such magnets, and in our tests on four magnetic dioxides of actinides HSE06 missed the measured gap by 0.3 eV on average."}, "notes": ["The least direct gap is taken within one spin.", "With americium this gap may depend on the code: in our one test, of its diiodide, VASP's was 0.4 eV narrower than our DFT code's.", "HSE06's band edges were sought on its k-mesh, at points where the ground state's bands lie at or near their edges, and where its own levels pointed to a narrower gap. So a place that symmetry doesn't fix is usually taken from those bands, and is only rough.", "HSE06 with spin–orbit coupling isn't set up here for magnets.", "Spin–orbit coupling, which is left out, splits a partly filled f shell, and may change this gap markedly.", "Coordinates of k are in the reciprocal axes of the conventional cell.", "The remaining notes are on the crystal's structure and ground state.", "Nearly all the compounds of Am from which the hull is built are copies of like elements' compounds, so a missing competing phase is likelier than usual.", "A partly filled 5f shell has several states in r²SCAN, and a calculation can end in one that is up to 0.1 eV per atom above the lowest, with another gap and another ranking of the magnetic orders. In our tests against measurement, r²SCAN bound trivalent americium too weakly, by about 0.8 eV for each Am atom, and tetravalent by 0.4. So it can make americium divalent where it really isn't.", "The ground state's moments on americium are the spins alone, without the orbital moments that spin–orbit coupling brings. In trivalent americium, the usual kind, the orbital moment cancels the spin, so americium may really have no moment.", "r²SCAN puts the filled 5f levels of americium too high and the empty ones too low, so the real gap may be much wider than r²SCAN's.", "The ground state's two gaps alone don't show whether spin–orbit coupling has inverted the bands.", "r²SCAN+rVV10 can choose the wrong magnetic order, or give one to a crystal that really has none."], "caution": "The crystal's structure or ground state is in some doubt; see the notes after the results.", "structure": {"cell": {"a": 6.765, "b": 6.986, "c": 8.773, "beta": 107.82}, "sites": [["K", "2a", 0.2422, 0, 0.4374], ["Am", "2a", 0.2639, 0.0221, 0.9436], ["Si", "2a", 0.2861, 0.4735, 0.1827], ["Se", "2a", 0.0801, 0.4237, 0.9276], ["Se", "2a", 0.0907, 0.4665, 0.3488], ["Se", "2a", 0.4686, 0.7392, 0.7683], ["Se", "2a", 0.4774, 0.7459, 0.2139]], "relaxed_in": "r²SCAN+rVV10", "starting_structure": "a guess, made by putting other elements into another crystal's structure, with its cell estimated from like compounds, by learned potentials and a fit to DFT's volumes"}, "values": {"band_gap_eV": 1.51, "gap_type": "indirect, but nearly direct", "valence_top_at": "Γ", "conduction_bottom_at": "near k = (0, 0.19, 0.5)", "least_direct_gap_eV": 1.53, "least_direct_gap_at": "zone-boundary point k = (0, 0, 0.5)", "band_gap_with_spin_orbit_eV": null}, "ground_state": {"method": "r²SCAN+rVV10", "program": "our DFT code", "energy_above_hull_meV_per_atom": 0, "band_gap_eV": 0.25, "band_gap_with_spin_orbit_eV": 0.19, "magnetic_order": "ferromagnetic", "kind_of_order_is_decided_in_this_method": false}, "notes_on_the_results": {"notes": ["Both edges belong to the majority spin.", "The remaining notes are on the crystal's structure and ground state.", "The magnetic order is undecided, since the lowest states are too close to rank with confidence.", "The gap depends on the order: in r²SCAN+rVV10 and on the same k-points, another state, with opposed spins and no net moment, has a gap that is 0.05 eV wider."]}, "run_times": {"this_property": ["Our DFT code, HSE06 single point with band energies, 2 runs (14 atoms, 3×3×3 k-mesh, bands at 9 k-points, spin-polarised): 12 to 19 min each on 16 vCPUs (Intel Xeon).", "Our DFT code, PBEsol+U single point, 2 runs (14 atoms, 12 k-points, spin-polarised): 32 to 53 s each on 4 vCPUs (Intel Xeon).", "Our DFT code, PBEsol+U search for the lowest filling of the orbitals (14 atoms, 12 k-points, spin-polarised, light settings): 2.4 min on 4 vCPUs (Intel Xeon).", "Together these used 8.5 vCPU-hours."]}}